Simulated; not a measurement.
{"formula": "V3RuRh4", "space_group": "Amm2", "property": "electric field gradients and quadrupole couplings", "method": {"name": "r²SCAN", "program": "dft", "known_error": "In our tests on 74 crystals, none a known magnet or with a U, 83 quadrupole couplings lay typically 10% from the measured ones, but small ones can be far off, and in four salts with nearly degenerate d orbitals Fe's Mössbauer splittings were mostly 1.6 to 3 times too large."}, "notes": ["The gradients are for atoms at rest. Vzz is the tensor's principal value of largest size. A coupling is the size of eQVzz/h, for the isotope's tabulated quadrupole moment Q (Stone, IAEA, INDC(NDS)-0833, 2021). A site's number counts its element's sites in the structure's order.", "The remaining notes are on the crystal's structure and ground state.", "r²SCAN can give a metal moments that are too large, or that the real one lacks, and can choose the wrong order."], "caution": "Some of these results are doubtful; see the notes after them.", "values": {"sites": {"V1": {"Vzz_1e21_V_per_m2": -1.02, "asymmetry": 0.53, "Vzz_axis": "along a", "isotope": "51V", "quadrupole_coupling_size_MHz": 1.28, "highest_NQR_line_MHz": 0.267}, "V2": {"Vzz_1e21_V_per_m2": 1.28, "asymmetry": 0.23, "Vzz_axis": "along c", "isotope": "51V", "quadrupole_coupling_size_MHz": 1.61, "highest_NQR_line_MHz": 0.342}, "V3": {"Vzz_1e21_V_per_m2": -1.25, "asymmetry": 0.52, "Vzz_axis": "along a", "isotope": "51V", "quadrupole_coupling_size_MHz": 1.58, "highest_NQR_line_MHz": 0.329}, "Ru": {"Vzz_1e21_V_per_m2": -2.48, "asymmetry": 0.45, "isotope": "101Ru", "quadrupole_coupling_size_MHz": 27.5, "highest_NQR_line_MHz": 7.96}, "Rh1": {"Vzz_1e21_V_per_m2": 2.19, "asymmetry": 0.48}, "Rh2": {"Vzz_1e21_V_per_m2": -1.15, "asymmetry": 0.18}}}, "structure": {"cell": {"a": 4.291, "b": 5.391, "c": 9.324}, "sites": [["V", "2a", 0, 0, 0], ["V", "2a", 0, 0, 0.492], ["V", "2b", 0.5, 0, 0.6722], ["Ru", "2b", 0.5, 0, 0.1636], ["Rh", "4d", 0, 0.2503, 0.7409], ["Rh", "4e", 0.5, 0.2494, 0.9192]], "relaxed_in": "r²SCAN", "starting_structure": "a calculated one, made by putting other elements into a structure from the Materials Project or the Crystallography Open Database and relaxing it with the learned potential PET-OMat"}, "ground_state": {"method": "r²SCAN", "program": "dft", "energy_above_hull_meV_per_atom": 32, "magnetic_order": "antiferromagnetic", "kind_of_order_is_decided_in_this_method": false}, "notes_on_the_results": {"notes": ["By Löwdin's projections, V1's d orbitals hold 3.84 electrons, and dxy + dx²−y² − (dxz + dyz)/2 − dz² is +0.06, with z along the axis of Vzz; V2's d orbitals hold 3.84 electrons, and dxy + dx²−y² − (dxz + dyz)/2 − dz² is +0.08, with z along the axis of Vzz; V3's d orbitals hold 3.83 electrons, and dxy + dx²−y² − (dxz + dyz)/2 − dz² is −0.08, with z along the axis of Vzz. These counts move charge from anions to cations, so they compare only between sites with like neighbours, and to about 0.03 electron. A positive imbalance makes Vzz more positive, but uneven p orbitals, which aren't counted, often outweigh it.", "At Ru, Rh1 and Rh2, a coarser mesh of k-points may change the gradient by up to a quarter, or by 0.04 × 10²¹ V/m² where it is small.", "The gradients are those of the magnetic state, whose order, uneven filling of the orbitals or slight distortion can give a site a gradient or an asymmetry that the structure's symmetry forbids. Where it makes a site's atoms differ, the largest is given. Vzz runs from −1.15 to −1.04 at Rh2. An NQR line leaves out the hyperfine field of that order, which would split it.", "The remaining notes are on the crystal's structure and ground state.", "The magnetic order is undecided, since the lowest states are too close to rank with confidence."]}, "run_times": {"this_property": ["r²SCAN single point with electric field gradients, 2 runs (16 atoms, spin-polarised): 3.0 min (420 k-points) and 4.8 min (880 k-points) on 16 vCPUs (AMD EPYC).", "r²SCAN single point (16 atoms, 432 k-points, spin-polarised): 2.9 min on 16 vCPUs (AMD EPYC).", "Together these used 2.9 vCPU-hours."]}}